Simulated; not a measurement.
{"formula": "CrCoSi", "space_group": "Pnma", "property": "electric field gradients and quadrupole couplings", "method": {"name": "r²SCAN", "program": "dft", "known_error": "In our tests on 74 crystals, none a known magnet or with a U, 83 quadrupole couplings lay typically 10% from the measured ones, but small ones can be far off, and in four salts with nearly degenerate d orbitals Fe's Mössbauer splittings were mostly 1.6 to 3 times too large."}, "notes": ["The gradients are for atoms at rest. Vzz is the tensor's principal value of largest size. A coupling is the size of eQVzz/h, for the isotope's tabulated quadrupole moment Q (Stone, IAEA, INDC(NDS)-0833, 2021).", "The gradients are those of the magnetic state, whose order, uneven filling of the orbitals or slight distortion can give a site a gradient or an asymmetry that the structure's symmetry forbids. Where it makes a site's atoms differ, the largest is given. An NQR line leaves out the hyperfine field of that order, which would split it.", "The remaining notes are on the crystal's structure and ground state.", "In an intermetallic compound, boride, carbide or silicide of a transition metal, the gap in r²SCAN can be too wide as well as too narrow.", "r²SCAN can choose the wrong magnetic order, or give one to a crystal that really has none."], "structure": {"cell": {"a": 5.824, "b": 3.672, "c": 6.71}, "sites": [["Cr", "4c", 0.0205, 0.25, 0.1838], ["Co", "4c", 0.1485, 0.25, 0.5598], ["Si", "4c", 0.2715, 0.25, 0.877]], "relaxed_in": "r²SCAN", "starting_structure": "a calculated one from the Materials Project"}, "values": {"sites": {"Cr": {"Vzz_1e21_V_per_m2": -0.44, "asymmetry": 0.28, "isotope": "53Cr", "quadrupole_coupling_size_MHz": 1.59, "highest_NQR_line_MHz": 0.805}, "Co": {"Vzz_1e21_V_per_m2": -1.75, "asymmetry": 0.31, "Vzz_axis": "at 20° to its shortest bond (to Si)", "isotope": "59Co", "quadrupole_coupling_size_MHz": 17.8, "highest_NQR_line_MHz": 3.78}, "Si": {"Vzz_1e21_V_per_m2": 2.18, "asymmetry": 0.13}}}, "ground_state": {"method": "r²SCAN", "program": "dft", "energy_above_hull_meV_per_atom": 0, "magnetic_order": "antiferromagnetic"}, "notes_on_the_results": {"notes": ["By Löwdin's projections, Co's d orbitals hold 8.00 electrons, and dxy + dx²−y² − (dxz + dyz)/2 − dz² is −0.05, with z along the axis of Vzz. These counts move charge from anions to cations, so they compare only between sites with like neighbours, and to about 0.03 electron. A positive imbalance makes Vzz more positive, but uneven p orbitals, which aren't counted, often outweigh it."]}, "run_times": {"this_property": ["r²SCAN single point with electric field gradients (12 atoms, 280 k-points, spin-polarised): 1.9 min on 4 vCPUs (AMD EPYC).", "r²SCAN single point (12 atoms, 280 k-points, spin-polarised): 85 s on 4 vCPUs (AMD EPYC).", "Together these used 13 vCPU-minutes."]}}